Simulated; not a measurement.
{"formula": "MgRu6Si5", "space_group": "Immm", "property": "plasma frequency and Fermi velocity", "method": {"name": "r²SCAN", "program": "The DFT code and BoltzTraP2 26.3.1", "known_error": "In our tests on 28 metals, its plasma frequencies missed the measured ones by 13% in the median and were mostly too high, most of all in the magnets Fe and FeSn, at 1.7 and 2.6 times the measured."}, "notes": ["BoltzTraP2 interpolated the bands from 4232 irreducible k-points. The sums over the Fermi surface are at 300 K, without spin–orbit coupling. The plasma frequency is Drude's, unscreened. All electrons are taken to have one mean free path λ, which isn't calculated. Correlations that make electrons heavier are left out."], "structure": {"cell": {"a": 4.142, "b": 5.873, "c": 12.381}, "sites": [["Mg", "2a", 0, 0, 0], ["Ru", "4h", 0, 0.2363, 0.5], ["Ru", "8l", 0, 0.2584, 0.1723], ["Si", "2d", 0.5, 0, 0.5], ["Si", "4i", 0, 0, 0.3319], ["Si", "4j", 0.5, 0, 0.161]], "relaxed_in": "r²SCAN", "starting_structure": "a calculated one from the Alexandria database"}, "values": {"plasma_frequency_eV": 5.6, "rms_fermi_velocity_1e5_m_per_s": 8.72, "resistivity_times_mean_free_path_1e-16_ohm_m2": 14.4, "lowest_plasma_frequency_eV": 5.1, "highest_plasma_frequency_eV": 5.87, "resistivity_times_mean_free_path_along_best_axis_1e-16_ohm_m2": 13.3, "resistivity_times_mean_free_path_along_worst_axis_1e-16_ohm_m2": 16.9}, "ground_state": {"method": "r²SCAN", "program": "dft", "energy_above_hull_meV_per_atom": 0, "magnetic_order": "none"}, "notes_on_the_results": {"notes": ["The plasma frequency is 5.87 eV along a, 5.79 along b and 5.10 along c, with a root mean square of 5.60. On their own k-mesh, these sums have 0.20 states per eV and atom at the Fermi level.", "The resistivity times λ is 13.3 × 10⁻¹⁶ Ω m² along a, 13.6 along b and 16.9 along c, with a harmonic mean of 14.4."]}, "run_times": {"this_property": ["r²SCAN single point with band energies, 12 runs (12 atoms, 320 k-points): from 9 s (bands at 93 k-points) to 33 s (bands at 1,411 k-points) on 16 vCPUs (AMD EPYC), summing to 4.2 min.", "BoltzTraP2, band interpolation and Boltzmann transport, 4 runs (12 atoms, 7 bands): from 12 s (93 irreducible k-points) to 26 s (1,634 irreducible k-points) on 4 vCPUs (AMD EPYC), summing to 65 s.", "BoltzTraP2, band interpolation and Boltzmann transport (12 atoms, 7 bands, 4,232 irreducible k-points): 73 s on 32 vCPUs (Intel Xeon).", "Together these used 1.8 vCPU-hours."]}}